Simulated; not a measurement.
{"formula": "La3MgIn", "space_group": "Cmcm", "property": "Bader charges", "method": {"name": "r²SCAN, with Bader's analysis of the density", "program": "our DFT code", "known_error": "In our tests on over 100 crystals, our DFT code's and VASP's mean charges of an element differed by 0.01 e in the median, and by about 0.3 e at most, in perchlorates, where our DFT code's match a calculation with all the electrons."}, "notes": ["Sites are numbered by element in the order of the structure's list, and are given only where an element's atoms differ by 0.05 e or more.", "A Bader charge is not an oxidation state: in a salt it's usually smaller, and in an alloy it also counts how the atoms share the space.", "Our own script averages the atoms' charges, and gives any maximum of the density on a bond between two like atoms of a non-metal or metalloid to those atoms.", "Electrons between the atoms, as in an electride, count as an atom's unless the density has a maximum there.", "The remaining notes are on the crystal's structure and ground state.", "r²SCAN can give a metal moments that are too large, or that the real one lacks, and can choose the wrong order."], "caution": "The crystal's structure or ground state is in some doubt; see the notes after the results.", "values": {"mean_charges_e": {"La": 0.68, "Mg": -0.33, "In": -1.72}, "charges_of_unlike_sites_e": {"La1": 0.53, "La2": 0.96, "La3": 0.56}, "mean_basin_volumes_Å3": {"La": 32.0, "Mg": 26.7, "In": 41.1}}, "structure": {"cell": {"a": 5.657, "b": 20.499, "c": 5.651}, "sites": [["La", "4c", 0, 0.0613, 0.25], ["La", "4c", 0, 0.2497, 0.25], ["La", "4c", 0, 0.4386, 0.25], ["Mg", "4c", 0, 0.6544, 0.25], ["In", "4c", 0, 0.8441, 0.25]], "relaxed_in": "r²SCAN", "starting_structure": "a calculated one from the Alexandria database"}, "ground_state": {"method": "r²SCAN", "program": "our DFT code", "energy_above_hull_meV_per_atom": 28, "magnetic_order": "antiferromagnetic", "kind_of_order_is_decided_in_this_method": false}, "notes_on_the_results": {"notes": ["The remaining notes are on the crystal's structure and ground state.", "The magnetic order is undecided, since the lowest states are too close to rank with confidence.", "In its magnetic order, a distortion strains the crystal by up to 0.2%, which is averaged out in the structure that is given."]}, "run_times": {"this_property": ["Our DFT code, r²SCAN single point with Bader charges, 2 runs (20 atoms, 192 k-points, spin-polarised): 3.9 to 18 min each on 16 vCPUs (AMD EPYC)."]}}